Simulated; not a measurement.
{"formula": "La2MgGeO6", "space_group": "R-3", "property": "phonon spectrum", "method": {"name": "harmonic phonons by finite displacements in r²SCAN", "program": "The DFT code for the forces and phonopy 4.13 for the interpolation, with our own scripts for the force constants and sums", "known_error": "In our tests of r²SCAN on insulators without moments, the highest optical frequency at Γ, without any longitudinal shift, was typically 1.3% from the measured one (91 crystals) and the entropy at 298 K 1.2% (62), with nine in ten within about 6 and 4%, but one soft polar mode was 30% too low."}, "notes": ["The force constants are from frozen waves at 4 distinct wavevectors, on a superlattice that is at least 10 Å across.", "The LO–TO splitting is from Born charges and ε∞ found by perturbation theory with r²SCAN.", "The sums over the modes are given whether or not the crystal survives to each temperature, and leave out anharmonicity and thermal expansion.", "An instability between the calculated wavevectors could be missed, as could a weak one to a uniform strain.", "The Debye temperature is that of a Debye spectrum with the same mean frequency, and can lie far from the usual one, which rests on the sound waves.", "Wavevectors q are in the reciprocal axes of the conventional cell.", "The remaining notes are on the crystal's structure and ground state.", "The gap in r²SCAN is typically 20 to 30% too narrow, by our tests."], "caution": "Some of these results are doubtful; see the notes after them.", "values": {"has_imaginary_modes": false, "highest_frequency_cm-1": 725, "optical_frequencies_at_gamma_cm-1": [43, 43, 121, 129, 162, 162, 169, 169, 258, 275, 275, 336, 366, 366, 382, 387, 387, 403, 415, 457, 457, 485, 485, 601, 632, 632, 725], "frequencies_at_zone_boundary_cm-1": {"q = (0, 1/2, 1)": [65, 85, 105, 108, 125, 125, 180, 186, 192, 231, 240, 276, 309, 312, 323, 344, 359, 374, 378, 403, 434, 445, 486, 519, 553, 605, 611, 624, 639, 704], "q = (1/2, 0, 1/2)": [86, 89, 102, 109, 116, 122, 154, 158, 177, 189, 241, 267, 267, 317, 346, 356, 360, 376, 381, 398, 401, 431, 535, 536, 543, 556, 569, 585, 697, 724], "q = (0, 0, 3/2)": [105, 105, 108, 108, 116, 130, 188, 188, 194, 194, 237, 296, 317, 317, 344, 356, 361, 361, 406, 406, 430, 430, 484, 494, 556, 556, 583, 583, 692, 715]}, "dispersion_cm-1": {"(ζ, 0, 0)": {"ζ = 0": [0, 0, 0, 43, 43, 121, 129, 162, 162, 169, 224, 258, 275, 277, 336, 366, 382, 385, 387, 403, 415, 457, 457, 485, 485, 561, 601, 632, 692, 725], "ζ = 3/4*": [85, 91, 104, 116, 129, 132, 176, 183, 187, 195, 224, 278, 295, 315, 343, 361, 364, 370, 380, 401, 418, 437, 503, 521, 530, 555, 585, 617, 681, 716], "ζ = 3/2": [65, 85, 105, 108, 125, 125, 180, 186, 192, 231, 240, 276, 309, 312, 323, 344, 359, 374, 378, 403, 434, 445, 486, 519, 553, 605, 611, 624, 639, 704]}, "(ζ, ζ, 0)": {"ζ = 0": [0, 0, 0, 43, 43, 121, 129, 162, 162, 169, 224, 258, 275, 277, 336, 366, 382, 385, 387, 403, 415, 457, 457, 485, 485, 561, 601, 632, 692, 725], "ζ = 1/3*": [78, 90, 93, 104, 127, 132, 172, 179, 197, 215, 231, 269, 285, 317, 322, 351, 362, 386, 387, 400, 415, 427, 524, 536, 540, 561, 587, 612, 679, 712], "ζ = 1/2": [65, 85, 105, 108, 125, 125, 180, 186, 192, 231, 240, 276, 309, 312, 323, 344, 359, 374, 378, 403, 434, 445, 486, 519, 553, 605, 611, 624, 639, 704]}, "(0, 0, ζ)": {"ζ = 0": [0, 0, 0, 43, 43, 121, 162, 162, 169, 169, 219, 258, 275, 275, 366, 366, 381, 387, 387, 398, 415, 457, 457, 485, 485, 502, 632, 632, 672, 725], "ζ = 3/4*": [64, 64, 108, 108, 114, 117, 167, 167, 182, 182, 213, 275, 295, 295, 359, 371, 371, 381, 383, 383, 450, 451, 451, 503, 510, 510, 617, 617, 680, 722], "ζ = 3/2": [105, 105, 108, 108, 116, 130, 188, 188, 194, 194, 237, 296, 317, 317, 344, 356, 361, 361, 406, 406, 430, 430, 484, 494, 556, 556, 583, 583, 692, 715]}}, "density_of_states": {"bin_width_cm-1": 40, "percent_of_modes": [0, 3, 12, 6, 10, 5, 3, 7, 6, 12, 7, 2, 4, 7, 4, 4, 2, 4, 1]}, "mean_frequency_cm-1": 341, "mean_frequency_by_element_cm-1": {"La": 130, "Mg": 366, "Ge": 291, "O": 416}, "debye_temperature_of_the_mean_frequency_K": 654, "widest_gap_cm-1": 17, "branch_groups": [{"branches": 11, "range_cm-1": [0, 241], "kinetic_energy_percent": {"La": 51, "O": 32, "Ge": 14}}, {"branches": 17, "range_cm-1": [258, 632], "kinetic_energy_percent": {"O": 74, "Mg": 16}}, {"branches": 1, "range_cm-1": [639, 697], "kinetic_energy_percent": {"O": 91}}, {"branches": 1, "range_cm-1": [704, 725], "kinetic_energy_percent": {"O": 97}}], "zero_point_energy_meV_per_atom": 63.4, "vibrational_free_energy_meV_per_atom": {"50 K": 63, "100 K": 62, "200 K": 52, "298 K": 35, "600 K": -55, "1000 K": -229}, "vibrational_entropy_J_per_K_mol_atoms": {"50 K": 1.4, "100 K": 5.2, "200 K": 13.3, "298 K": 20.3, "600 K": 35.5, "1000 K": 47.7}, "isochoric_heat_capacity_J_per_K_mol_atoms": {"50 K": 3.2, "100 K": 8.1, "200 K": 15.6, "298 K": 19.4, "600 K": 23.3, "1000 K": 24.3}, "isochoric_specific_heat_at_298_K_J_per_g_K": 0.413, "mean_on_site_force_constant_N_per_m": {"La": 183, "Mg": 203, "Ge": 439, "O": 191}, "rms_displacement_along_one_axis_at_298_K_Å": null, "rms_displacement_along_one_axis_at_0_K_Å": null, "rms_displacement_by_axis_at_298_K_Å": null}, "structure": {"cell": {"a": 5.521, "c": 13.334}, "sites": [["La", "6c", 0, 0, 0.2506], ["Mg", "3a", 0, 0, 0], ["Ge", "3b", 0, 0, 0.5], ["O", "18f", 0.0148, 0.4494, 0.2477]], "relaxed_in": "r²SCAN", "starting_structure": "a measured one from the Crystallography Open Database"}, "ground_state": {"method": "r²SCAN", "program": "dft", "energy_above_hull_meV_per_atom": 0, "magnetic_order": "none"}, "notes_on_the_results": {"notes": ["No mode is imaginary at the wavevectors that were calculated. Between them the interpolation dips to 11i cm⁻¹ in a few modes, which is probably its own error.", "The optical frequencies at Γ are without the shift of the longitudinal modes, which takes none above the highest.", "The zone's boundary is listed only where a wave doubles the cell. The softest mode there has 71% of its kinetic energy on La and 29% on O. O moves furthest.", "The displacements are unsettled and may be far off, and the sums at 50 to 200 K are less sure than the rest, since they rest on the longest waves, which the interpolation makes too soft.", "The dispersion's lines are in the reciprocal axes of the conventional cell, and run from Γ up to the wave that doubles the primitive cell. A point with * is interpolated, which is least sure for the lowest branches, and can make a real mode imaginary. At ζ = 0 the longitudinal modes have their shift for that direction. Here the interpolation may well make the lowest modes too soft.", "The remaining notes are on the crystal's structure and ground state.", "The crystal's relaxation began in space group R3 with 10 atoms in the primitive cell, and ended within 0.03 Å of the higher symmetry of space group R-3."]}, "run_times": {"this_property": ["r²SCAN single point, 51 runs: from 8 s (10 atoms, 96 k-points) to 38 s (20 atoms, 48 k-points) on 4 vCPUs (AMD EPYC), summing to 23 min.", "r²SCAN DFPT permittivity and Born charges with their ground state (10 atoms, 80 k-points, further k-points of its own for the field's response): 9 s on 16 vCPUs (AMD EPYC).", "phonopy, phonon spectrum and thermal properties from given force constants (10 atoms): 2 s on 4 vCPUs (AMD EPYC).", "phonopy, phonon density of states from given force constants (10 atoms): 2 s on 4 vCPUs (AMD EPYC).", "phonopy, phonon dispersion from given force constants (10 atoms): 1 s on 4 vCPUs (AMD EPYC).", "Together these used 97 vCPU-minutes."]}}